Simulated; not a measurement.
{"formula": "NaAgP2O6", "space_group": "C2/c", "property": "orbital make-up of the electronic states", "method": {"name": "r²SCAN, with Löwdin's projections of the states", "program": "our DFT code", "known_error": "In our tests on 61 crystals, our DFT code and VASP agreed within 0.05 eV on a centre and 1 point on a share nine times in ten, but another choice of orbitals often changes a share by 10 to 60% of itself, and typically moves a centre by 0.1 eV, or by 0.3 for an early metal's d and 0.7 for a metal's p."}, "notes": ["Our DFT code projects the states on free atoms' orbitals, made orthogonal by Löwdin's method, and our own script averages over energy, so counts and shares are approximate.", "A shell's centre is the mean energy of the middle 80% of its filled states, over all its element's atoms, and its marks are the means around their 10% and 90% points. Its count includes its share of the bonds, so a formally empty shell has one too.", "Energies are from the valence-band top, and states are counted down to −12 eV. A shell may have gaps between its marks, so its centre is a mean and needn't be a level. Weight in a distant band can pull a mark far out, and the centre too.", "The shares of the highest filled and the lowest empty state are means over any states that are degenerate with them. Those within 0.3 eV can differ, since a flatter band nearby can outweigh that state.", "The remaining notes are on the crystal's structure and ground state.", "r²SCAN puts Cu's and Ag's filled d levels too high, so such a compound's gap is typically 0.8 to 1.5 eV too narrow, and can close."], "caution": "Some of these results are doubtful; see the notes after them.", "values": {"filled_shells": {"Ag 4d": {"electrons_per_atom": 9.9, "centre_eV": -1.1, "lower_mark_eV": -2.9, "upper_mark_eV": -0.3}, "P 3p": {"electrons_per_atom": 1.1, "centre_eV": -6.47, "lower_mark_eV": -10.4, "upper_mark_eV": -2.7}, "O 2p": {"electrons_per_atom": 5.0, "centre_eV": -4.05, "lower_mark_eV": -7.8, "upper_mark_eV": -1.7}}, "shares_within_0.3_eV_of_the_valence_band_top_percent": {"Ag 4d": 69, "O 2p": 28, "P 3p": 1, "the rest": 3}, "shares_within_0.3_eV_of_the_conduction_band_bottom_percent": {"O 2p": 5, "Ag 4d": 1, "P 3p": 1, "the rest": 93}, "shares_of_the_highest_filled_state_percent": {"Ag 4d": 66, "O 2p": 30, "P 3p": 1, "the rest": 3}, "shares_of_the_lowest_empty_state_percent": {"O 2p": 3, "Ag 4d": 1, "P 3p": 1, "the rest": 96}}, "structure": {"cell": {"a": 10.378, "b": 10.295, "c": 4.67, "beta": 95.71}, "sites": [["Na", "4e", 0, 0.213, 0.25], ["Ag", "4e", 0, 0.5966, 0.25], ["P", "8f", 0.2162, 0.0876, 0.7778], ["O", "8f", 0.1321, 0.1983, 0.6823], ["O", "8f", 0.1398, 0.3993, 0.204], ["O", "8f", 0.1717, 0.0394, 0.0828]], "relaxed_in": "r²SCAN", "starting_structure": "a calculated one from the Alexandria database"}, "ground_state": {"method": "r²SCAN", "program": "our DFT code", "energy_above_hull_meV_per_atom": 24, "magnetic_order": "none"}, "notes_on_the_results": {"notes": ["What a shell has below the lowest energy that is counted, as in the 2s bands of N, O and F, is left out, so its count can be short. That limit may run through a band here, so the marks and centres of P 3p may depend on it.", "The rest of the states lies in shells that aren't named, such as most elements' outer s, or in no orbital, as between the atoms. At the conduction-band bottom it is so large that the named shells are a poor description. Most metals' empty p shells aren't projected on, so their neighbours' counts and shares take in part of that weight."]}, "run_times": {"this_property": ["Our DFT code, r²SCAN single point with density of states (20 atoms, 96 k-points, 768-point k-mesh for the density of states): 47 s on 16 vCPUs (Intel Xeon)."]}}